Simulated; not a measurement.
{"formula": "SrRh2Cu", "space_group": "R3m", "property": "magnetocrystalline anisotropy and orbital moments", "method": {"name": "r²SCAN with spin–orbit coupling, in the projected form, by second variation, summed by tetrahedra", "program": "dft", "known_error": "On 20 ferromagnetic metals in our tests, given their measured structures and orders, it had the measured easy direction for 16 and the anisotropy constant within a factor of two for 10, but another order can reverse its sign. r²SCAN has no unique form for spins that can tilt. On 60 random magnets with small cells, in the DFT code but with smearing, older PAW data and coarser k-meshes, the spin–orbit part in its multicollinear form, which we trust less, differed from the projected form's by a median of 21%, and had the other sign for 6. In the projected form, second variation came within 10% of self-consistent runs for 56 of the 58 of those that had both."}, "notes": ["The anisotropy is for 0 K, and includes the dipolar energy. We haven't tested the orbital moments against measurements.", "An element's sites are numbered as they come in the structure.", "The remaining notes are on the crystal's structure and ground state.", "r²SCAN can give a metal moments that are too large, or that the real one lacks, and can choose the wrong order."], "caution": "Some of these results are doubtful; see the notes after them.", "values": {"anisotropy_constant_MJ_per_m3": -0.0053, "anisotropy_energy_meV_per_magnetic_atom": -0.0014, "easy_plane_at_right_angles_to": "c", "direction_is_clear_of_the_k_point_error": false, "spin_magnetisation_T": 0.14, "orbital_moments_μB": {"spins along c": {"Rh1": 0.042, "Rh2": 0.039}, "spins along a": {"Rh1": 0.063, "Rh2": 0.076}}}, "structure": {"cell": {"a": 4.319, "c": 15.652}, "sites": [["Sr", "3a", 0, 0, 0], ["Rh", "3a", 0, 0, 0.188], ["Rh", "3a", 0, 0, 0.5119], ["Cu", "3a", 0, 0, 0.8112]], "relaxed_in": "r²SCAN", "starting_structure": "a calculated one from the Alexandria database"}, "ground_state": {"method": "r²SCAN", "program": "dft", "energy_above_hull_meV_per_atom": 57, "magnetic_order": "ferromagnetic", "kind_of_order_is_decided_in_this_method": false}, "notes_on_the_results": {"notes": ["Spin–orbit coupling is added to the collinear state by second variation. In r²SCAN the spin moments within atomic spheres are Rh1 0.53, Rh2 0.55 μB.", "The spins come out lying in the plane at right angles to c. Along c they cost 0.0014 meV per magnetic atom more, so K = −0.005 MJ/m³, to within about 0.087 from the k-points and how they are summed. K is too near its error, so which direction is easier isn't settled.", "In meV per magnetic atom, the energy along a less that along c is made of +0.0015 from spin–orbit coupling in second variation with smearing, −0.0001 from removing the smearing and −0.0028 from the dipolar fields between the atoms (without a sample's shape). Half the change in each element's spin–orbit energy is Sr +0.0009, Rh −0.0060, Cu +0.0042. That splits what two elements cause together equally between them, and would add up to the first part if second order were exact. Here the shares add up to −0.0008, which is far from it, so they are at best a rough guide to which element causes the anisotropy.", "Orbital moments are means over a site's atoms, projected on orthogonalised (Löwdin) atomic orbitals, in second variation, and positive where parallel to the atom's spin.", "The anisotropy field 2|K|/M would be 0.095 T, but no field, magnetic hardness or energy product is given as a value, since K's sign isn't settled.", "The elements' parts nearly cancel, so second variation may be far off a self-consistent result.", "The dipolar part is summed over the spin density of the run without spin–orbit coupling. It leaves out each atom's field on itself, taking an atom to be all the points that lie nearest to it.", "In its projected form, r²SCAN sees the spin density only along the direction that is being tested, so a tilt of the spins away from that direction has no exchange field.", "By the DFT code's own check, second variation's spin–orbit part may be off even in sign, through terms of higher order in the coupling or too coarse a k-mesh.", "The finest k-mesh has 13,500 points. The directions' energies are summed on it by tetrahedra, which have no smearing but converge more slowly with the k-mesh. The density, the spin and orbital moments and the elements' shares have a Gaussian smearing of 0.1 eV. The PAW data and the cutoff, of 495 eV, are the defaults of the DFT code.", "The remaining notes are on the crystal's structure and ground state.", "The magnetic order is undecided, since the lowest states are too close to rank with confidence.", "The ground state leaves out spin–orbit coupling, which is strong on Rh, and can change or remove the moments, and with them the order and any gap."]}, "run_times": {"this_property": ["r²SCAN single point (4 atoms, 500 k-points, spin-polarised): 34 s on 4 vCPUs (Intel Xeon).", "NumPy and SciPy, dipolar sum over the spin density: 3 s on 4 vCPUs (Intel Xeon).", "r²SCAN single point with force-theorem magnetic anisotropy, continued from the converged state, 2 runs (4 atoms, 500 k-points, spin-polarised): 4.7 min (4,000-point k-mesh for the non-self-consistent bands) and 9.8 min (13,500-point k-mesh for the non-self-consistent bands) on 4 vCPUs (Intel Xeon).", "Together these used 60 vCPU-minutes."]}}